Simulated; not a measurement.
{"formula": "CsMgAuS2", "space_group": "Cmme", "property": "spin–orbit splittings at the band edges", "method": {"name": "r²SCAN with spin–orbit coupling", "program": "dft", "known_error": "In our tests on 11 semiconductors with no atom heavier than tellurium, r²SCAN's split-off energies were typically 5% under the measured ones (in Carrier and Wei, arXiv:cond-mat/0403409), while its gaps are usually too narrow, and its spin splittings have had only one test against measurement (Sakano et al., arXiv:1205.3005)."}, "notes": ["The bands, and so the gap, were made self-consistent with spin–orbit coupling, with no atom moved.", "The crystal has an inversion, which with time reversal keeps every level twofold, so no band's spins are split.", "Coordinates of k are in the reciprocal axes of the conventional cell.", "The remaining notes are on the crystal's structure and ground state.", "The gap in r²SCAN+rVV10 is typically 20 to 30% too narrow, by our tests.", "With spin–orbit coupling a gap in r²SCAN+rVV10 is usually too narrow, so it needn't be nearer the real one than the gap without."], "values": {"r²SCAN_gap_without_the_coupling_eV": 2.42, "r²SCAN_gap_with_the_coupling_eV": 2.22, "valence_top_at": "zone-boundary point k = (0, 1, 0)", "conduction_bottom_at": "zone-boundary point k = (0, 1, 0)", "valence_spin_splitting_meV": 0, "valence_spin_splitting_coefficient_α_eV_Å": 0, "conduction_spin_splitting_meV": 0, "conduction_spin_splitting_coefficient_α_eV_Å": 0}, "structure": {"cell": {"a": 6.327, "b": 14.029, "c": 5.972}, "sites": [["Cs", "4g", 0, 0.25, 0.2798], ["Mg", "4a", 0.25, 0, 0], ["Au", "4d", 0, 0, 0.5], ["S", "8m", 0, 0.1058, 0.8004]], "relaxed_in": "r²SCAN+rVV10", "starting_structure": "a calculated one, made by putting other elements into a structure from the Materials Project or the Crystallography Open Database and relaxing it with the learned potential PET-OMat"}, "ground_state": {"method": "r²SCAN+rVV10", "program": "dft", "energy_above_hull_meV_per_atom": 0, "magnetic_order": "none"}, "notes_on_the_results": {"notes": ["Without the coupling, neither edge is a threefold level that lies clear of the other bands, so no split-off energy is given."]}, "run_times": {"this_property": ["r²SCAN single point, 2 runs (10 atoms): 8 s (36 k-points) and 26 s (160 k-points) on 4 vCPUs (Intel Xeon).", "r²SCAN single point with band energies, 2 runs (10 atoms, 36 k-points): 8 s (bands at 4 k-points) and 17 s (bands at 63 k-points) on 4 vCPUs (Intel Xeon).", "r²SCAN+SOC single point with band energies (10 atoms, 36 k-points, with a search for the band edges over many further k-points): 18 s on 16 vCPUs (Intel Xeon).", "Together these used 8.7 vCPU-minutes."]}}